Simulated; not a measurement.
{"formula": "CaGaBi2", "space_group": "P4/mmm", "property": "plasma frequency and Fermi velocity", "method": {"name": "r²SCAN+rVV10", "program": "The DFT code and BoltzTraP2 26.3.1", "known_error": "In our tests on 28 metals, its plasma frequencies missed the measured ones by 13% in the median and were mostly too high, most of all in the magnets Fe and FeSn, at 1.7 and 2.6 times the measured."}, "notes": ["BoltzTraP2 interpolated the bands from 2940 irreducible k-points. The sums over the Fermi surface are at 300 K, without spin–orbit coupling. The plasma frequency is Drude's, unscreened. All electrons are taken to have one mean free path λ, which isn't calculated. Correlations that make electrons heavier are left out."], "structure": {"cell": {"a": 4.835, "c": 4.669}, "sites": [["Ca", "1a", 0, 0, 0], ["Ga", "1c", 0.5, 0.5, 0], ["Bi", "2e", 0, 0.5, 0.5]], "relaxed_in": "r²SCAN+rVV10", "starting_structure": "a calculated one from the Alexandria database"}, "values": {"plasma_frequency_eV": 6.65, "rms_fermi_velocity_1e5_m_per_s": 11.1, "resistivity_times_mean_free_path_1e-16_ohm_m2": 13.1, "lowest_plasma_frequency_eV": 4.21, "highest_plasma_frequency_eV": 7.58, "resistivity_times_mean_free_path_along_best_axis_1e-16_ohm_m2": 10.6, "resistivity_times_mean_free_path_along_worst_axis_1e-16_ohm_m2": 25.2}, "ground_state": {"method": "r²SCAN+rVV10", "program": "dft", "energy_above_hull_meV_per_atom": 105, "magnetic_order": "none"}, "notes_on_the_results": {"notes": ["The plasma frequency is 7.58 eV in the ab plane and 4.21 along c, with a root mean square of 6.65. On their own k-mesh, these sums have 0.38 states per eV and atom at the Fermi level.", "The resistivity times λ is 10.6 × 10⁻¹⁶ Ω m² in the ab plane and 25.2 along c, with a harmonic mean of 13.1."]}, "run_times": {"this_property": ["r²SCAN+rVV10 single point with band energies, 6 runs (4 atoms, 384 k-points): from 10 s (bands at 75 k-points) to 18 s (bands at 320 k-points) on 4 vCPUs (AMD EPYC), summing to 87 s.", "r²SCAN+rVV10 single point with band energies, 3 runs (4 atoms, 384 k-points): from 8 s (bands at 448 k-points) to 19 s (bands at 2,940 k-points) on 16 vCPUs (AMD EPYC), summing to 37 s.", "BoltzTraP2, band interpolation and Boltzmann transport, 5 runs (4 atoms, 4 bands): from 9 s (180 irreducible k-points) to 67 s (2,940 irreducible k-points) on 4 vCPUs, summing to 1.9 min.", "Together these used 23 vCPU-minutes."]}}